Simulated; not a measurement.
{"formula": "C6H11BrN2O", "space_group": "P-1", "property": "effective masses", "method": {"name": "r²SCAN+rVV10 without spin–orbit coupling or phonons, as the bare bands' conductivity masses, averaged over each edge's carriers at 300 K", "program": "The DFT code and BoltzTraP2 26.3.1"}, "notes": ["A carrier's mass is the harmonic mean over directions.", "The distance to the next band is the least at one k-point, among the states within 0.1 eV of the edge.", "A density-of-states mass gives the effective density of states at 300 K, and can lie under the conductivity mass where a band isn't parabolic.", "Coordinates of k are in the reciprocal axes of the conventional cell.", "The remaining notes are on the crystal's structure and ground state.", "In a crystal of molecules, the gap in r²SCAN+rVV10 was typically 35 to 45% narrower than by G₀W₀ in our tests."], "structure": {"cell": {"a": 6.849, "b": 7.972, "c": 8.335, "alpha": 106.16, "beta": 110.39, "gamma": 96.93}, "sites": [["C", "2i", 0.192, 0.2851, 0.5073], ["C", "2i", 0.2073, 0.4789, 0.3364], ["C", "2i", 0.2676, 0.4275, 0.6662], ["C", "2i", 0.2816, 0.631, 0.4986], ["C", "2i", 0.3107, 0.6018, 0.6594], ["C", "2i", 0.3198, 0.8143, 0.487], ["H", "2i", 0.1013, 0.2022, 0.232], ["H", "2i", 0.143, 0.3785, 0.0668], ["H", "2i", 0.1471, 0.146, 0.4954], ["H", "2i", 0.1735, 0.8344, 0.3933], ["H", "2i", 0.2266, 0.6115, 0.1619], ["H", "2i", 0.4786, 0.8193, 0.0973], ["H", "2i", 0.2881, 0.4047, 0.7925], ["H", "2i", 0.2686, 0.8819, 0.0517], ["H", "2i", 0.3666, 0.717, 0.7839], ["H", "2i", 0.3715, 0.9165, 0.6212], ["H", "2i", 0.4405, 0.8335, 0.4319], ["O", "2i", 0.3318, 0.7884, 0.0879], ["N", "2i", 0.1647, 0.3132, 0.3484], ["N", "2i", 0.1725, 0.4923, 0.1737], ["Br", "2i", 0.1752, 0.0953, 0.892]], "relaxed_in": "r²SCAN+rVV10", "starting_structure": "a measured one from the Crystallography Open Database"}, "values": {"electron_mass_mₑ": 14, "electron_masses_by_direction_mₑ": {"at 17° from [1−1−1]": 9.0, "at 22° from the normal to the bc plane": 12, "at 20° from [01−1]": 34}, "electron_density_of_states_mass_mₑ": 11, "effective_density_of_conduction_states_at_300_K_per_cm3": 8.8e+20, "conduction_bottom_at": "zone-boundary point k = (0, 0, 0.5)", "distance_to_the_next_conduction_band_eV": 0.07, "hole_mass_mₑ": 4.5, "hole_masses_by_direction_mₑ": {"at 21° from [101]": 2.6, "at 10° from [10−1]": 4.4, "at 2° from the normal to the ac plane": 21}, "hole_density_of_states_mass_mₑ": 5.1, "effective_density_of_valence_states_at_300_K_per_cm3": 2.8e+20, "valence_top_at": "zone-boundary point k = (0.5, 0, −0.5)", "distance_to_the_next_valence_band_eV": 0.43}, "ground_state": {"method": "r²SCAN+rVV10", "program": "dft", "energy_above_hull_meV_per_atom": 113, "magnetic_order": "none"}, "notes_on_the_results": {"on_the_method": {"known_error": "We have no test on crystals of molecules or on bands as narrow as its electrons' and holes', whose masses depend strongly on the functional, and whose real carriers often hop as small polarons."}}, "run_times": {"this_property": ["r²SCAN+rVV10 single point with band energies, 5 runs (42 atoms, 36 k-points): from 15 s (bands at 305 k-points) to 53 s (bands at 320 k-points) on 16 vCPUs, summing to 2.0 min.", "BoltzTraP2, band interpolation and Boltzmann transport (42 atoms, 4 bands, 374 irreducible k-points): 5 s on 4 vCPUs (AMD EPYC).", "Together these used 33 vCPU-minutes."]}}